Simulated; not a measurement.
{"formula": "Sr6MgZn2", "space_group": "Immm", "property": "a calculation that gave no result", "of": {"calculation": "small strains"}, "method": {"name": "small strains, for the crystal as relaxed in r²SCAN", "program": "The DFT code for the ground state"}, "notes": ["The remaining notes are on the crystal's structure and ground state.", "r²SCAN can give a metal moments that are too large, or that the real one lacks, and can choose the wrong order."], "caution": "The crystal's structure or ground state is in some doubt; see the notes after the results.", "structure": {"cell": {"a": 10.828, "b": 11.301, "c": 11.927}, "sites": [["Sr", "8l", 0, 0.1904, 0.2441], ["Sr", "8m", 0.3167, 0, 0.3328], ["Sr", "8n", 0.2831, 0.1798, 0], ["Mg", "2a", 0, 0, 0], ["Mg", "2c", 0.5, 0.5, 0], ["Zn", "4g", 0, 0.322, 0], ["Zn", "4j", 0.5, 0, 0.1084]], "relaxed_in": "r²SCAN", "starting_structure": "a calculated one from the Alexandria database"}, "ground_state": {"method": "r²SCAN", "program": "dft", "energy_above_hull_meV_per_atom": 19, "magnetic_order": "ferromagnetic", "kind_of_order_is_decided_in_this_method": false}, "notes_on_the_results": {"notes": ["A strained cell's electrons did not reach self-consistency.", "The remaining notes are on the crystal's structure and ground state.", "The magnetic order is undecided, since the lowest states are too close to rank with confidence."]}, "run_times": {"this_calculation": ["r²SCAN relaxation in a fixed cell for the elastic constants, 7 runs (18 atoms, 7×7×7 k-mesh, spin-polarised): from 2.6 min to 13 min (both of those: 4 steps) on 16 vCPUs, summing to 41 min.", "r²SCAN relaxation in a fixed cell for the elastic constants, with its SCF unconverged, 9 runs (18 atoms, 7×7×7 k-mesh, spin-polarised): 6.6 to 37 min each on 16 vCPUs, summing to 3.0 h.", "r²SCAN relaxation in a fixed cell for the elastic constants (18 atoms, 7×7×7 k-mesh, spin-polarised, 6 steps): 21 min on 16 vCPUs (Intel Xeon).", "Together these used 64 vCPU-hours."]}}